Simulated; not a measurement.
{"formula": "Co4B6O13", "space_group": "I-43m", "property": "piezoelectric response", "method": {"name": "r²SCAN+U (U = 2.3 eV on Co), from the Berry phases and stresses of strained cells, the Born charges and the vibrations at Γ, at 0 K, with those charges from Berry phases, and with the electronic permittivity in HSE06, in its magnetic order and averaged over that order's domains", "program": "dft", "known_error": "In our tests of r²SCAN on three crystals like wurtzite, d₃₃ was 2 to 20% from the measured one, and a soft crystal's coefficients, or those whose electrons' and atoms' parts largely cancel, can be much further off; none of those tests was on a magnet."}, "notes": ["Perturbation theory here doesn't take r²SCAN with spin, so the electronic permittivity, on which k² and g rest in part, is HSE06's. In our tests HSE06's electronic permittivity was 5% below the measured one in MnO, and 7 to 25% below PBEsol+U's in four oxides.", "The coefficients are the independent ones of one structural domain, in Voigt's notation, with x along a and y in the plane of a and b. e is for a held strain, and d for a free crystal.", "The remaining notes are on the crystal's structure and ground state.", "In our tests on oxides, the gap in r²SCAN with a U missed measured ones by 0.5 eV on average, and was about as often too wide as too narrow.", "r²SCAN+U can choose the wrong magnetic order, or give one to a crystal that really has none."], "values": {"largest_longitudinal_e_C_per_m2": 0.14, "largest_longitudinal_d_pC_per_N": 0.7, "largest_shear_d_pC_per_N": 1.2, "size_of_hydrostatic_d_pC_per_N": 0.0, "largest_longitudinal_g_mV_m_per_N": 10.9, "largest_thickness_coupling_k2_percent": 0.1, "largest_shear_thickness_coupling_k2_percent": 0.2, "largest_clamped_film_e31f_C_per_m2": 0.13, "largest_harvesting_figure_GPa": 0.3, "e_C_per_m2": {"e14": -0.12}, "d_pC_per_N": {"d14": -1.2}, "elastic_constants_GPa": {"C11": 309, "C12": 142, "C44": 101}}, "structure": {"cell": {"a": 7.488}, "sites": [["Co", "8c", 0.1536, 0.1536, 0.1536], ["B", "12d", 0.25, 0.5, 0], ["O", "2a", 0, 0, 0], ["O", "24g", 0.1409, 0.1409, 0.4171]], "relaxed_in": "r²SCAN+U (U = 2.3 eV on Co)", "starting_structure": "a measured one from the Crystallography Open Database"}, "ground_state": {"method": "r²SCAN+U", "program": "dft", "energy_above_hull_meV_per_atom": 0, "magnetic_order": "antiferromagnetic"}, "notes_on_the_results": {"notes": ["The longitudinal e is largest in size along [111], at −0.14 C/m². Of that, −0.24 comes from the electrons with the atoms held, and +0.10 from the atoms' shifts, to which the vibration at 909 cm⁻¹ (51% B and 49% O, by kinetic energy) gives +0.43.", "A plate's most nearly longitudinal thickness vibration has a coupling k² of up to 0.1%, with the plate's normal along [111]. Along it, the static permittivity with the cell held is 7.0, and the stiffness against stretching is 332 GPa. A shear thickness vibration's k² is up to 0.2%, with the normal along [110]. Its motion is along (x, y, z) = (0.00, 0.00, 1.00), with an e of 0.12 C/m² in size and a stiffness at zero field of 101 GPa. The static permittivity along that normal is 7.0.", "In a film that its substrate holds in the plane, the transverse coefficient e₃₁,f, which is the charge on its faces for a stretch in the plane, is up to 0.13 C/m² in size, with the film's normal along (x, y, z) = (0.48, 0.48, 0.74). With that normal, e₃₁,f is +0.13 C/m² for a stretch along (x, y, z) = (0.71, −0.71, 0.00), against +0.08 for one across that. Of the +0.13, +0.22 comes from the electrons with the atoms held, and −0.09 from the atoms' shifts, to which the vibration at 909 cm⁻¹ (51% B and 49% O, by kinetic energy) gives −0.41. The harvesting figure e₃₁,f²/ε is up to 0.3 GPa, with the normal along (x, y, z) = (0.48, 0.48, 0.74), where the film's relative permittivity is 7.0.", "In size, the largest longitudinal d is 0.7 pC/N, along [111]. The largest voltage coefficient g of a plate with electrodes on its faces, which is d over the free crystal's permittivity, both along its normal, is 10.9 mV m/N, along [111]. The largest shear coefficient of any cut is 1.2 pC/N in size, with the field along [001], and the shear in the plane normal to the field. The crystal isn't polar, so an equal pressure on all sides gives no polarisation.", "For comparison, the crystal was relaxed again and calculated wholly in PBEsol, with a U of 3.32 eV on Co. Its volume there is 0.8% smaller. That gives a largest longitudinal e of 0.13 C/m² and d of 0.7 pC/N. That relaxation, and any run in PBEsol with phonons or Berry phases, count in this record's times, but not in its values."]}, "run_times": {"this_property": ["r²SCAN+U finite-difference Γ-point phonons with their ground state (23 atoms, 4×4×4 k-mesh, spin-polarised): 22 min on 16 vCPUs (AMD EPYC).", "r²SCAN+U single point with Berry-phase polarisation, 5 runs (23 atoms, 4×4×4 k-mesh, spin-polarised): 83 s to 1.9 min each on 4 vCPUs (AMD EPYC), summing to 8.2 min.", "r²SCAN+U single point with Berry-phase polarisation, 22 runs (23 atoms, 4×4×4 k-mesh, spin-polarised): 42 s to 1.8 min each on 16 vCPUs, summing to 25 min.", "HSE06 single point (23 atoms, 3×3×3 k-mesh, spin-polarised): 2.1 min on 16 vCPUs (AMD EPYC).", "HSE06 DFPT permittivity and Born charges with their ground state (23 atoms, 3×3×3 k-mesh, spin-polarised): 10 min on 32 vCPUs (AMD EPYC).", "PBEsol+U single point, 4 runs (23 atoms, spin-polarised): from 11 s (3×3×3 k-mesh, light settings) to 20 s (4×4×4 k-mesh) on 4 vCPUs (AMD EPYC), summing to 60 s.", "PBEsol+U single point (23 atoms, 192 k-points, spin-polarised): 21 s on 16 vCPUs (AMD EPYC).", "PBEsol+U search for the lowest filling of the orbitals, 2 runs (23 atoms, spin-polarised, light settings): 12 s (16 k-points) and 34 s (3×3×3 k-mesh) on 4 vCPUs (AMD EPYC).", "PBEsol+U relaxation (23 atoms, 4×4×4 k-mesh, spin-polarised, 6 steps): 17 s on 16 vCPUs (AMD EPYC).", "PBEsol+U single point with band energies, 2 runs (23 atoms, 192 k-points, spin-polarised): 27 s (bands at 57 k-points) and 32 s (bands at 27 k-points) on 16 vCPUs.", "PBEsol+U DFPT Γ-point phonons, permittivity and Born charges with their ground state (23 atoms, 45 k-points, spin-polarised): 10 min on 16 vCPUs (AMD EPYC).", "PBEsol+U single point with Berry-phase polarisation, 3 runs (23 atoms, 4×4×4 k-mesh, spin-polarised): 73 to 83 s each on 4 vCPUs (AMD EPYC), summing to 4.0 min.", "PBEsol+U single point with Berry-phase polarisation, 2 runs (23 atoms, 4×4×4 k-mesh, spin-polarised): 46 to 51 s each on 16 vCPUs (AMD EPYC).", "Together these used 23 vCPU-hours."]}}